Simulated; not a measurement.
{"formula": "LiGeBO4", "space_group": "I-4", "property": "doping limits", "method": {"name": "r²SCAN supercells of the charged native defects, at one k-point, corrected for their size, and set against HSE06's band edges", "program": "VASP 6.6.1, with our DFT code for the band edges and the permittivity, and pydefect 0.10.1 for the correction", "known_error": "Where two crystals' limits differed by 0.75 eV or more, the one with the lower value had reached the higher measured carrier density in 26 of 26 p-type pairs, mostly against three oxides, and 36 of 47 n-type ones, and in wide gaps the limits can be too hopeful by 0.7 eV or more."}, "notes": ["The limits are from vacancies of Li, Ge, B and O; interstitial Li, Ge, B and O; the antisites O on Li, O on B, O on Ge, Li on O, B on O, B on Li, Ge on O, Ge on Li, Ge on B, Li on Ge and B on Ge. Net charges are in brackets, with any spin. With its electrons paired, each is taken at its usual charges, or, if it has none, at growing charges of both signs, up to one that is too great for it, and beyond 4 only as far as its ions' full charges lead. Unpaired electrons are tried where one of those states has a level for them. A listed state needn't be the defect's stable one anywhere in the gap, and at a high charge may include carriers that the host traps beside it. The supercell has 91 atoms, and its images lie 10.1 Å apart. There, at one mean-value k-point, away from Γ, VASP relaxed 122 defect structures with PBEsol, and then, with r²SCAN, each defect's best at each charge that it held. A relaxation stops, often at its first step in the second functional, once it is predicted to gain under 4 meV more in the first or 8 meV in the second, and that gain is counted. One that runs out of steps may have up to 50 meV left. The size correction (after Kumagai and Oba) uses a static permittivity of 6.0 to 6.9 by axis.", "A limit is the Fermi level at which the first of these native defects costs nothing, and says nothing of whether a dopant dissolves or is shallow.", "The remaining notes are on the crystal's structure and ground state.", "The gap in r²SCAN is typically 20 to 30% too narrow, by our tests."], "caution": "Some of these results are doubtful; see the notes after them.", "structure": {"cell": {"a": 4.496, "c": 6.909}, "sites": [["Li", "2a", 0, 0, 0], ["Ge", "2b", 0, 0, 0.5], ["B", "2c", 0, 0.5, 0.25], ["O", "8g", 0.1706, 0.287, 0.3679]], "relaxed_in": "r²SCAN", "starting_structure": "a measured one from the Crystallography Open Database"}, "values": {"host_band_gap_eV": 6.79, "p_type_limit_above_valence_band_eV": 2.3, "n_type_limit_below_conduction_band_eV": 1.53, "growth_for_these_limits": "the best for each doping", "are_only_lower_bounds": true}, "ground_state": {"method": "r²SCAN", "program": "our DFT code", "energy_above_hull_meV_per_atom": 0, "magnetic_order": "none"}, "notes_on_the_results": {"notes": ["Aligned by the mean electrostatic potential, HSE06's valence-band top lies 0.88 eV below r²SCAN's, and its conduction-band bottom 0.38 eV above r²SCAN's, whose gap is 5.52 eV with the supercell's settings. The chemical potentials are bounded by the crystal's competing phases, calculated in our DFT code with r²SCAN at 0 K, and by O₂ at 1000 K and 1 bar, with free energies from CODATA and the NIST-JANAF tables. Any lower form of its own formula is ignored.", "p-type limit: 2.30 eV, counted from the valence-band top into the gap. With the Fermi level there, interstitial Li (+) costs nothing. This is in the growth that favours p-type doping most, with chemical potentials, counted from the elements at 0 K, of −3.31 eV for Li, −3.25 eV for Ge, −4.85 eV for B and −1.10 eV for O, in equilibrium with O₂ gas at 1000 K and 1 bar, solid GeO₂ from the Materials Project and solid Li₃B₇O₁₂ from the Materials Project.", "In that growth, with the Fermi level at the valence-band top, the formation energies, in the order in which the donors would pin it, are −2.30 eV for interstitial Li (+), −1.40 eV for Ge on B (+), −2.10 eV for the O vacancy (2+), −3.11 eV for Li on O (3+), −3.08 eV for Ge on Li (3+), −2.94 eV for interstitial B (3+), −3.38 eV for interstitial Ge (4+), −0.88 eV for B on Li (2+), −0.87 eV for Li on O (2+, spin 1/2), −0.80 eV for Ge on Li (2+, spin 1/2), −1.15 eV for Ge on O (4+), −0.82 eV for interstitial Ge (3+, spin 1/2), −1.25 eV for B on O (5+), −0.82 eV for Ge on O (6+), −0.45 eV for Ge on O (5+, spin 1/2), 0.31 eV for B on O (4+, spin 1/2), 0.24 eV for interstitial Ge (2+), 0.80 eV for Ge on O (3+, spin 1/2), 1.34 eV for B on O (3+), 3.00 eV for O on Li (3+), 1.28 eV for Li on O (+), 2.60 eV for O on Li (2+, spin 1/2), 5.25 eV for O on Ge (4+), 2.77 eV for Ge on O (2+), 1.40 eV for Ge on Li (+), 4.60 eV for O on Ge (3+, spin 1/2), 1.55 eV for the O vacancy (+, spin 1/2), 4.88 eV for B on O (2+, spin 1/2), 5.62 eV for O on Ge (2+), 2.92 eV for B on Li (+, spin 1/2), 6.01 eV for O on B (2+, spin 1/2), 3.85 eV for O on Li (+), 4.32 eV for interstitial Ge (+, spin 1/2), 6.49 eV for O on Ge (+, spin 1/2), 6.50 eV for Ge on O (+, spin 1/2), 6.94 eV for B on O (+) and 7.11 eV for O on B (+). Where a defect costs more at a greater charge, by these energies it never takes that charge with the Fermi level in the gap. For a lower form of Ge on O (6+) there is only a rough estimate from PBEsol, by which it would pin the Fermi level later. Interstitial Li (+) has 4 O at 2.03 Å.", "n-type limit: 1.53 eV, counted from the conduction-band bottom into the gap. With the Fermi level there, the Li vacancy (−) and B on Ge (−) cost nothing. This is in the growth that favours n-type doping most, with chemical potentials, counted from the elements at 0 K, of −2.22 eV for Li, 0.00 eV for Ge, −2.49 eV for B and −2.77 eV for O, in equilibrium with elemental Ge and solid Li₂GeO₃ from the Materials Project.", "In that growth, with the Fermi level at the conduction-band bottom, the formation energies, in the order in which the acceptors would pin it, are −1.53 eV for the Li vacancy (−), −1.53 eV for B on Ge (−), −2.60 eV for Li on Ge (3−), −3.02 eV for the Ge vacancy (4−), −1.97 eV for the B vacancy (3−), −0.25 eV for interstitial O (2−), −0.35 eV for O on Ge (6−), −0.17 eV for O on Li (3−), 0.00 eV for Li on O (3−), 0.38 eV for O on Ge (5−, spin 1/2), 0.39 eV for the Ge vacancy (3−, spin 1/2), 0.77 eV for O on Ge (4−), 1.40 eV for O on B (5−), 0.64 eV for Li on Ge (2−, spin 1/2), 0.88 eV for O on Li (2−, spin 1/2), 0.44 eV for Ge on B (−), 0.95 eV for the B vacancy (2−, spin 1/2), 2.21 eV for O on B (4−, spin 1/2), 2.87 eV for Ge on O (4−), 2.31 eV for O on B (3−), 2.35 eV for Ge on O (3−, spin 1/2), 2.59 eV for O on Ge (3−, spin 1/2), 3.00 eV for Ge on O (2−), 4.73 eV for B on O (3−), 1.87 eV for Li on O (−), 1.88 eV for interstitial O (−, spin 1/2), 4.37 eV for B on O (2−, spin 1/2), 4.75 eV for O on B (2−, spin 1/2), 5.23 eV for O on Ge (2−), 3.30 eV for O on Li (−), 3.96 eV for Ge on O (−, spin 1/2), 5.87 eV for B on O (−), 8.13 eV for O on B (−) and 9.03 eV for O on Ge (−, spin 1/2). Where a defect costs more at a greater charge, by these energies it never takes that charge with the Fermi level in the gap. Around the Li vacancy (−), its 4 nearest O (at first 1.99 Å away) move about 0.05 Å outwards.", "HSE06 often falls short in a gap this wide. DD-RSH-CAM, a hybrid whose exact exchange follows the crystal's screening in r²SCAN, puts the band edges 9.3 eV apart, by our DFT code and without spin–orbit coupling. In oxides that is often 0.5 eV or more too wide. With its edges in place of HSE06's, the same defects would give a p-type limit of 4.02 eV and an n-type limit of 2.29 eV. That can't be trusted across so large a difference, but the limits from HSE06 are probably too hopeful.", "O on B (3+) is left out, since it doesn't hold that charge here, and takes electrons from the valence band or from distant atoms. Li on O (2−) is left out, since it doesn't hold that charge here, and gives electrons to the conduction band or to distant atoms. Whether a defect holds a charge was tested only in PBEsol or r²SCAN, so a state that is left out might be held with the Fermi level between r²SCAN's band edge and HSE06's."]}, "run_times": {"this_property": ["Our DFT code, r²SCAN single point (7 atoms, 5×5×5 k-mesh): 3 s on 4 vCPUs (AMD EPYC 9R45).", "Our DFT code, HSE06 single point with band energies (7 atoms, 75 k-points, bands at 3 k-points): 15 s on 16 vCPUs (AMD EPYC).", "Our DFT code, r²SCAN single point with band energies (7 atoms, 245 k-points, bands at 4 k-points): 6 s on 4 vCPUs (AMD EPYC).", "Our DFT code, r²SCAN DFPT Γ-point phonons, permittivity and Born charges with their ground state (7 atoms, 5×5×5 k-mesh, further k-points of its own for the field's response): 13 s on 4 vCPUs (AMD EPYC 9R45).", "pydefect, finite-size charge corrections, 193 runs: 2 to 3 s each on 4 vCPUs, summing to 6.7 min.", "Our DFT code, r²SCAN DFPT permittivity and Born charges with their ground state (7 atoms, 5×5×5 k-mesh, further k-points of its own for the field's response): 9 s on 4 vCPUs (AMD EPYC).", "Our DFT code, RPA@r²SCAN dielectric matrix at one q-point with its ground state (7 atoms, 2×2×2 k-mesh, 627 empty bands, 150 eV screening cutoff): 9 s on 4 vCPUs (Intel Xeon).", "Our DFT code, DD-RSH-CAM single point (7 atoms, 75 k-points): 11 s on 16 vCPUs (Intel Xeon).", "Our DFT code, DD-RSH-CAM's screened stand-in single point with band energies (7 atoms, 75 k-points, bands at 3 k-points): 12 s on 16 vCPUs (AMD EPYC).", "Its runs, timed or not, include those on the perfect crystal, and any on an element, but not those behind its hull of competing phases."]}}